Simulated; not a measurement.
{"formula": "SrPd4Au8", "space_group": "I4/mmm", "property": "orbital make-up of the electronic states", "method": {"name": "r²SCAN, with Löwdin's projections of the states", "program": "our DFT code", "known_error": "In our tests on 61 crystals, our DFT code and VASP agreed within 0.05 eV on a centre and 1 point on a share nine times in ten, but another choice of orbitals often changes a share by 10 to 60% of itself, and typically moves a centre by 0.1 eV, or by 0.3 for an early metal's d and 0.7 for a metal's p."}, "notes": ["Our DFT code projects the states on free atoms' orbitals, made orthogonal by Löwdin's method, and our own script averages over energy, so counts and shares are approximate.", "A shell's centre is the mean energy of the middle 80% of its filled states, over all its element's atoms, and its marks are the means around their 10% and 90% points. Its count includes its share of the bonds, so a formally empty shell has one too.", "Energies are from the Fermi level, and states are counted down to −12 eV. A shell may have gaps between its marks, so its centre is a mean and needn't be a level. Weight in a distant band can pull a mark far out, and the centre too.", "Densities of states are of both spins, and are converged to about 5%, except beside narrow peaks and in dips. Those at the Fermi level are averaged over about 0.1 eV, so beside a steep edge they take in its tail.", "The empty d shell of Sr is projected on for the shares, and not for the counts.", "The d shell of Sr is wide enough to take in part of the neighbours' states, so its weight at the Fermi level can be too high.", "These states are calculated without spin–orbit coupling, which would split Au 5d."], "caution": "Some of these results are doubtful; see the notes after them.", "values": {"filled_shells": {"Pd 4d": {"electrons_per_atom": 9.4, "centre_eV": -2.38, "lower_mark_eV": -5.1, "upper_mark_eV": -0.8}, "Au 5d": {"electrons_per_atom": 9.8, "centre_eV": -3.98, "lower_mark_eV": -5.6, "upper_mark_eV": -1.9}}, "states_at_the_fermi_level_per_eV_per_atom": 0.34, "mean_states_per_eV_per_atom_in_ranges_from_the_fermi_level": {"−1.5 to 0 eV": 0.94, "−0.3 to 0 eV": 0.41, "0 to 0.3 eV": 0.34, "0 to 1.5 eV": 0.28}, "shares_at_the_fermi_level_percent": {"Pd 4d": 32, "Au 5d": 19, "Sr 4d": 4, "the rest": 45}, "states_at_the_fermi_level_per_eV_per_atom_of_its_element": {"Sr 4d": 0.2, "Pd 4d": 0.36, "Au 5d": 0.1}}, "structure": {"cell": {"a": 9.265, "c": 5.566}, "sites": [["Sr", "2a", 0, 0, 0], ["Pd", "8f", 0.25, 0.25, 0.25], ["Au", "8i", 0.3417, 0, 0], ["Au", "8j", 0.2781, 0.5, 0]], "relaxed_in": "r²SCAN", "starting_structure": "a calculated one from the Alexandria database"}, "ground_state": {"method": "r²SCAN", "program": "our DFT code", "energy_above_hull_meV_per_atom": 23, "magnetic_order": "none"}, "notes_on_the_results": {"notes": ["Within 1.5 eV of the Fermi level the density of states, per eV and atom and averaged over about 0.1 eV, is highest (1.95) at the lower end of that range. Within 1.5 eV of the Fermi level it is lowest (0.21) at +1.05 eV.", "The rest of the states lies in shells that aren't named, such as most elements' outer s, or in no orbital, as between the atoms. At the Fermi level it is so large that the named shells are a poor description. Most metals' empty p shells aren't projected on, so their neighbours' counts and shares take in part of that weight."]}, "run_times": {"this_property": ["Our DFT code, r²SCAN single point with density of states, 2 runs (13 atoms, 8×8×8 k-mesh, 14×14×14 k-mesh for the density of states): 48 s each on 16 vCPUs (AMD EPYC).", "Of these, the runs added for the analysis of the shells (methods run: r²SCAN) used 13 vCPU-minutes.", "Of these, the runs added for the analysis of the Fermi level (methods run: r²SCAN) used 13 vCPU-minutes.", "A calculation may also rest on runs that weren't added for it."]}}